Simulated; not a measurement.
{"formula": "Ti0.875Zr0.125O2", "space_group": "Pbca", "property": "random alloy", "of": {"alloy": "Ti1-xZrxO2", "x": 0.125}, "method": {"name": "r²SCAN on a special quasirandom cell of 120 atoms, at 0 K and without the entropy of mixing; the gap is HSE06's without spin–orbit coupling, self-consistent on one k-point, plus what a dense mesh adds in the end members, and with degenerate band edges averaged", "program": "The DFT code, and icet 4.0 for the arrangement", "known_error": "In our tests on 25 oxides of early transition metals to which it gave 2 to 4 eV, HSE06 missed the measured gap, mostly an edge of absorption, by 0.4 eV on average, and was usually too wide; in 15 alloys, mostly of tetrahedral semiconductors, its bowing was 0.2 eV off on average."}, "notes": ["A point with no name holds a band edge of an end member, and in the alloy may lie on a valley's slope.", "In our tests two codes' mixing energies differed by up to 1.3 meV per atom, which here would be 0.04 eV in the interaction parameter.", "The distances are means over each shared site's 6 nearest atoms.", "The formation energy is relative to ω-Ti (lower in r²SCAN than its usual form), ω-Zr (lower in r²SCAN than its usual form) and O₂ molecules.", "The TiO₂ on the hull lies 14 meV per atom below its usual form, which is in space group P4_2/mnm (COD 9001681).", "Coordinates of k are in the reciprocal axes of the conventional cell."], "values": {"band_gap_eV": 3.99, "band_gap_with_spin_orbit_eV": 3.99, "gap_type": "direct", "valence_top_at": "Γ", "conduction_bottom_at": "Γ", "gaps_to_the_conduction_edge_at_other_points_eV": {"near k = (0.32, 0.04, 0)": 4.11}, "bowing_at_this_x_eV": 0.72, "end_members_gaps_in_this_structure_eV": {"TiO2": 3.87, "ZrO2": 5.44}, "mixing_energy_meV_per_atom": 10.8, "interaction_parameter_eV_per_shared_site": 0.297, "formation_energy_eV_per_atom": -3.356, "density_g_per_cm3": 4.27, "volume_Å3_per_atom": 11.05, "volume_above_vegards_law_percent": 0.1, "mean_nearest_neighbour_distances_Å": {"Ti–O": 1.97, "Zr–O": 2.08}}, "structure": {"cell": {"a": 5.189, "b": 9.292, "c": 5.498}, "sites": [[{"Ti": 0.875, "Zr": 0.125}, "8c", 0.1389, 0.1293, 0.0927], ["O", "8c", 0.0343, 0.7306, 0.1121], ["O", "8c", 0.1809, 0.5108, 0.3504]], "relaxed_in": "r²SCAN", "starting_structure": "one between the relaxed TiO2 and ZrO2, both begun in the structure of TiO2, which is a measured one from the Crystallography Open Database"}, "ground_state": {"method": "r²SCAN", "program": "dft", "energy_above_hull_meV_per_atom": 23}, "notes_on_the_results": {"notes": ["Among measured and predicted phases the hull is of TiO2 (I4_1/amd) and ZrO2 (P2_1/c), and lies 12 meV per atom below the end members in this structure, from which the mixing energy is taken.", "The structure is the supercell's average, in TiO2's symmetry, and the atoms lie up to 0.23 Å from its sites. A learned potential took the relaxation's first steps, and DFT finished it."]}, "run_times": {"this_property": ["r²SCAN single point, 2 runs (24 atoms): 13 s (150 k-points) and 14 s (36 k-points, spin-polarised) on 4 vCPUs (AMD EPYC).", "r²SCAN relaxation (24 atoms, 36 k-points, 6 steps): 9 s on 16 vCPUs (AMD EPYC).", "r²SCAN single point with band energies (24 atoms, 36 k-points, bands at 70 k-points): 9 s on 16 vCPUs (AMD EPYC).", "r²SCAN single point with band energies (24 atoms, 36 k-points, bands at 4 k-points): 7 s on 4 vCPUs (AMD EPYC).", "The learned potential PET-MAD, first guess at the structure, which DFT may not use (24 atoms): 14 s on 4 vCPUs (AMD EPYC).", "r²SCAN single point, 4 runs (24 atoms): from 15 s (40 k-points) to 23 s (36 k-points, spin-polarised) on 4 vCPUs (AMD EPYC), summing to 71 s.", "r²SCAN relaxation, 2 runs: 8 s (24 atoms, 36 k-points, 5 steps) and 75 s (120 atoms, 2×2×2 k-mesh, 6 steps) on 16 vCPUs (AMD EPYC).", "r²SCAN single point with band energies, 2 runs: 11 s (24 atoms, 36 k-points, bands at 66 k-points) and 19 s (120 atoms, 1 k-point, bands at 3 k-points) on 16 vCPUs (AMD EPYC).", "r²SCAN single point with band energies, 3 runs (24 atoms): from 7 s (5 k-points, bands at 2 k-points) to 13 s (36 k-points, bands at 4 k-points) on 4 vCPUs (AMD EPYC), summing to 27 s.", "The learned potential PET-MAD, relaxations of the shaken end members, with the choice of their supercell (120 atoms): 62 s on 4 vCPUs (AMD EPYC).", "HSE06 single point with band energies, 4 runs (24 atoms, bands at 2 k-points): from 16 s (18 k-points) to 33 s (54 k-points) on 16 vCPUs (AMD EPYC), summing to 99 s.", "icet and the learned potential PET-MAD, search for a special quasirandom structure, and its relaxation to start DFT from (120 atoms): 86 s on 4 vCPUs (AMD EPYC).", "r²SCAN+SOC single point with band energies, 2 runs (24 atoms, 5 k-points, bands at 2 k-points): 16 to 18 s each on 4 vCPUs (AMD EPYC).", "HSE06 single point with unfolded bands (120 atoms, 1 k-point, bands at 2 k-points): 20 min on 16 vCPUs (AMD EPYC).", "Together these used 6.7 vCPU-hours.", "Its runs, timed or not, include those on its pure end members."]}}